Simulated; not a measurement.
{"formula": "CsCrO3(OH)", "space_group": "P2_1/c", "property": "effective masses", "method": {"name": "r²SCAN without spin–orbit coupling or phonons, as the bare bands' conductivity masses, averaged over each edge's carriers at 300 K", "program": "The DFT code and BoltzTraP2 26.3.1"}, "notes": ["A carrier's mass is the harmonic mean over directions.", "The distance to the next band is the least at one k-point, among the states within 0.1 eV of the edge.", "A density-of-states mass gives the effective density of states at 300 K, and can lie under the conductivity mass where a band isn't parabolic.", "Values are capped at 50 mₑ. A heavier mass is only rough, and the interpolation's noise can make it far too light.", "Coordinates of k are in the reciprocal axes of the conventional cell.", "The remaining notes are on the crystal's structure and ground state.", "In a chromate or an alkali metal's vanadate, the gap in r²SCAN can be too wide, as four were by 15 to 23% in our tests."], "caution": "Some of these results are doubtful; see the notes after them.", "values": {"electron_mass_mₑ": 5.8, "electron_masses_by_direction_mₑ": {"at 2° from c": 3.7, "along b": 4.5, "at 2° from the normal to the bc plane": 42}, "electron_density_of_states_mass_mₑ": 6.7, "effective_density_of_conduction_states_at_300_K_per_cm3": 4.3e+20, "conduction_bottom_at": "Γ", "distance_to_the_next_conduction_band_eV": 0.0, "hole_mass_mₑ": 46, "hole_masses_by_direction_mₑ": {"at 8° from a": 27, "along b": "over 50", "at 8° from the normal to the ab plane": "over 50"}, "hole_density_of_states_mass_mₑ": 26, "effective_density_of_valence_states_at_300_K_per_cm3": 3.3e+21, "valence_top_at": "zone-boundary point k = (0.5, 0.5, 0)", "distance_to_the_next_valence_band_eV": 0.0}, "structure": {"cell": {"a": 7.811, "b": 8.449, "c": 7.838, "beta": 110.7}, "sites": [["Cs", "4e", 0.2112, 0.1364, 0.2061], ["Cr", "4e", 0.2671, 0.631, 0.2454], ["O", "4e", 0.1155, 0.7372, 0.6503], ["O", "4e", 0.1768, 0.0112, 0.8198], ["O", "4e", 0.3532, 0.5513, 0.0842], ["O", "4e", 0.4348, 0.7116, 0.41], ["H", "4e", 0.3838, 0.6372, 1.012]], "relaxed_in": "r²SCAN", "starting_structure": "a calculated one from the Open Quantum Materials Database"}, "ground_state": {"method": "r²SCAN", "program": "dft", "energy_above_hull_meV_per_atom": 22, "magnetic_order": "none"}, "notes_on_the_results": {"notes": ["Holes, whose edge lies at the zone-boundary point k = (0.5, 0.5, 0): 27.2 mₑ at 8° from a, 56 along b and 99 at 8° from the normal to the ab plane, with a harmonic mean of 46.4. Their density-of-states mass, with all bands and valleys, is 26.1 mₑ. Two bands meet at the edge, to within 5 meV."], "on_the_method": {"known_error": "We have no test on bands as narrow as its electrons' and holes', whose masses depend strongly on the functional, and whose real carriers often hop as small polarons."}}, "run_times": {"this_property": ["r²SCAN single point with band energies, 5 runs (28 atoms, 3×3×3 k-mesh): from 8 s (bands at 40 k-points) to 74 s (bands at 320 k-points) on 16 vCPUs, summing to 2.7 min.", "r²SCAN single point with band energies (28 atoms, 3×3×3 k-mesh, bands at 1 k-point): 6 s on 4 vCPUs (AMD EPYC).", "BoltzTraP2, band interpolation and Boltzmann transport (28 atoms, 16 bands, 327 irreducible k-points): 6 s on 4 vCPUs (Intel Xeon).", "Together these used 44 vCPU-minutes."]}}